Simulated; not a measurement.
{"kind": "the pinning of a ferroelectric domain wall by a point defect", "material": "GaN", "phase": "wurtzite (P6₃mc), whose non-polar parent has flat hexagonal layers. That phase is assumed, and needn't be the stable one, nor switch in practice", "condition": "on its own relaxed lattice", "wall": "180° wall on (10-10), the zigzag inversion boundary IDB*", "defect": "Al in place of Ga, neutral", "site": "at (0.333, 0.667, 0) of the non-polar parent's cell", "method": "Plane-wave PAW DFT at 0 K, with no applied field and no zero-point energy, in our DFT code, whose builds are named with the runs below. The main method is r²SCAN+rVV10, on whose forces the structures were relaxed. The periodic cell has 216 sites and two walls, and is 25 Å long. Its vectors are held at the clean cell's, midway through a step. The defect repeats every 9.5 Å along the wall, one to 99 Å², and every energy is for that area. One wall was put at 4 places, 2.8 Å apart. At each, the defect began on its own site, wherever the switching had carried that, and its diffusion wasn't searched. Deep in a domain the defect lies 7.3 Å or more from either wall. Each time DFT relaxed it, the learned potential PET-MAD then relaxed 11 shaken copies, and DFT tried the lowest other forms that it found, and those from the wall's other places, if any. A wall's stated distance leaves out any slide or lean of under a fifth of a step. At its lowest place, the host's moves and any empty site count from a clean cell whose wall lies only about there, which can shift them by 0.1 Å or more. A climbing elastic band joins each place to the next. It began on the clean wall's path, and on another too where PET-MAD found a lower one from other orders of the moving rows. The wall was held flat, so that all the rows of atoms in one plane reverse together, and PET-MAD proposed the band's steps. A wall that moves row by row meets lower barriers. The values in r²SCAN, PBEsol, LDA and HSE06 are single points on the main method's structures, stretched to each one's own lattice, which tend to agree better than separate relaxations would. Our DFT code's energies are on a shifted 2×2×1 k-mesh, at a cutoff of 540 eV (510 in HSE06). Its search for lower electronic states was on for each of those points, which were closed shells, without spin.", "numerical_checks": "For 55 cases in AlN, GaN and ZnO, a cell of 1.5 or 2 times the area, with longer columns, changed 54 bindings by 0.012 eV on average (7% of their mean size, and 0.15 eV at most, though some under 0.04 eV rose by half or more), and one by 0.22 eV, or 46% (GaN's N vacancy with a charge of +3, which took another form in the wider cell). But the barrier through the defect, less the clean wall's, fell in 46 of the 47 that have one, on average by about 100% of its mean size, and in nine enough to change its sign. For three defects in PbTiO₃, at 2.25 times the area, those two changes were 27% and 87%. For six at HfO₂'s Pbca wall, at twice the area, they were 7% and 104%, and for a charged vacancy the second changed sign. At another of HfO₂'s (010) walls three bindings fell by 8 to 38%, most for a charged vacancy that had held the wall partway through a step. So barriers, and such bindings, hold only for the cell that is named. Other walls of fluorites, and the niobates, hadn't been compared so. In 16 cases VASP's bindings on the same structures differed by 4% on average. Three times as many shaken copies changed none of 15 defects in AlN, HfO₂ and PbTiO₃ by over 1 meV, but shakes can miss a lower form altogether. Only fluorites can have had such starts, and the method says if they did. ", "series": ["The 180° wall on (10-10), the zigzag inversion boundary IDB*, in GaN, on its own relaxed lattice, with a defect at (0.333, 0.667, 0) of the non-polar parent's cell, in a supercell of 216 sites, changing the defect"], "lab_check": "No measured barrier or binding energy was found, nor any directly measured wall energy, so those are unchecked. The main method met five of six marks on walls' structure and gap, which were set beforehand. At GaN's (10-10) wall one domain's Ga layers lie 7.5 pm along c from the other's N layers, against a measured 8 ± 1 (7% less), and the wall expands by 4.7 pm, against 0 ± 4, which is the miss (1.7% of the planes' spacing; Labat et al., doi:10.1021/acsnano.5b03857). That plane is lower than (11-20), as is seen. The gap there is unchanged within 0.4%, where luminescence suggests a fall of 0.55% (arXiv:1607.04036). That met its mark only barely, so small changes of a gap shouldn't be trusted. In GaN with 31% Sc, the steps between facing columns are 2% larger for the metals, and 15% smaller for N, than those imaged in a film that its authors modelled at that share (arXiv:2312.08645).", "frame": "The wall lies in the xy plane, with the domain A above it and B below, and a step moves it upwards, so that B grows. From the non-polar parent, A's cations are shifted against its anions towards +x, and B's towards −x, and at a 90° wall both towards +z as well. A row is a line of atoms along x.", "meanings": "The binding energy is how far the lowest of the wall's places lies below the defect deep in the domain that it prefers. It's about zero or negative for a defect that repels the wall. The highest climb is the largest rise from any place to a later one as the wall passes, where steps beyond those calculated are taken to have the clean barrier.", "binding_energy_eV": {"r²SCAN+rVV10": 0.059, "r²SCAN": 0.058, "PBEsol": 0.051, "LDA": 0.053, "HSE06": 0.054}, "energy_deep_in_B_less_that_deep_in_A_eV": {"r²SCAN+rVV10": 0.0, "r²SCAN": 0.0, "PBEsol": 0.0, "LDA": 0.0, "HSE06": 0.0}, "clean_wall's_barrier_eV": {"r²SCAN+rVV10": 3.439, "r²SCAN": 3.418, "PBEsol": 3.305, "LDA": 3.459, "HSE06": 3.425}, "barrier_of_the_step_through_the_defect_upwards_and_downwards_eV": {"r²SCAN+rVV10": [3.519, 3.541], "r²SCAN": [3.497, 3.517], "PBEsol": [3.352, 3.371], "LDA": [3.504, 3.52], "HSE06": [3.497, 3.513]}, "highest_climb_to_pass_the_defect_upwards_and_downwards_eV": {"r²SCAN+rVV10": [3.519, 3.541], "r²SCAN": [3.497, 3.517], "PBEsol": [3.356, 3.371], "LDA": [3.511, 3.52], "HSE06": [3.497, 3.513]}, "agreement": "The methods agree on the sign of the defect's binding energy to the wall, and span 14% of the largest value. The methods agree on the sign of the barrier of the step through the defect, as the mean of its two directions, less the clean wall's, and span 42% of the largest value. The methods agree on the sign of the highest climb to pass the defect, in the harder direction, less the clean wall's barrier, and span 40% of the largest value.", "as_the_wall_passes": {"states": ["defect deep in A", "wall 3.7 Å below the defect", "top of band 1", "wall 0.9 Å below the defect", "top of band 2", "wall 1.8 Å above the defect", "top of band 3", "wall 4.6 Å above the defect", "defect deep in B"], "energies_eV": {"r²SCAN+rVV10": [0.0, -0.001, 3.394, -0.038, 3.482, -0.059, 3.432, 0.0, 0.0], "r²SCAN": [0.0, -0.001, 3.374, -0.037, 3.46, -0.058, 3.411, 0.0, 0.0], "PBEsol": [0.0, -0.001, 3.264, -0.032, 3.32, -0.051, 3.299, 0.0, 0.0], "LDA": [0.0, -0.001, 3.417, -0.037, 3.467, -0.053, 3.452, 0.0, 0.0], "HSE06": [0.0, -0.001, 3.384, -0.038, 3.459, -0.054, 3.419, 0.0, 0.0]}}, "in_r²SCAN+rVV10": {"clean_wall_energy_mJ_per_m2": 343, "single_domain": {"lattice_Å": {"a": 3.177, "c": 5.174}, "change_of_polarisation_as_the_wall_passes_by_Berry_phases_µC_per_cm2": 268.4}, "deep_in_A": {"Al in place of Ga": {"distances_to_the_nearest_counter_ions_Å": [1.89, 1.89, 1.89, 1.9, 3.22], "Bader_charge": 2.5}, "furthest_move_of_a_host_atom": "N, by 0.05 Å"}, "deep_in_B": {"Al in place of Ga": {"distances_to_the_nearest_counter_ions_Å": [1.89, 1.89, 1.89, 1.9, 3.22], "Bader_charge": 2.5}, "furthest_move_of_a_host_atom": "N, by 0.05 Å"}, "at_the_lowest_of_the_wall's_places": {"Al in place of Ga": {"distances_to_the_nearest_counter_ions_Å": [1.87, 1.87, 1.89, 1.9, 3.24], "Bader_charge": 2.5}, "furthest_move_of_a_host_atom": "N, by 0.05 Å"}}, "from_the_last_filled_level_to_the_first_empty_one_on_the_k-mesh_deep_in_A_deep_in_B_and_at_the_lowest_place_eV": {"r²SCAN+rVV10": [3.29, 3.29, 3.29], "HSE06": [4.12, 4.12, 4.12], "with_the_walls_and_no_defect": {"r²SCAN+rVV10": 3.28, "HSE06": 4.11}}, "structure_in_r²SCAN+rVV10": {"about": "The atoms within 3.9 Å of the defect at the lowest of the wall's places, in Å from it.", "atoms": ["Al 0.000 0.000 0.000", "N 0.607 1.551 0.860", "N 0.607 -1.551 0.860", "N -1.891 0.000 -0.016", "N 0.617 0.000 -1.797", "Ga -2.558 -1.581 0.868", "Ga -2.559 1.581 0.868", "Ga 2.594 -1.584 0.865", "Ga 2.594 1.584 0.865", "Ga 2.570 0.000 -1.848", "Ga 0.000 3.169 0.002", "Ga 0.000 -3.169 0.002", "Ga -0.002 1.583 -2.748", "Ga -0.002 -1.583 -2.748", "Ga -2.586 0.000 -1.844", "N 3.236 0.000 -0.017", "Ga 0.684 1.585 2.809", "Ga 0.684 -1.585 2.809", "N 0.062 0.000 3.707", "N -1.942 3.177 -0.015", "N -1.942 -3.177 -0.015", "N 0.635 3.177 -1.843", "N 0.635 -3.177 -1.843", "N -1.952 1.588 -2.761", "N -1.952 -1.588 -2.761"]}, "run_times": ["r²SCAN+rVV10 relaxation of the unit cell in our DFT code, with starts or steps proposed by the learned potential PET-MAD, and its Berry phases (4 atoms): 25 s on 8 vCPUs (AMD EPYC).", "r²SCAN+rVV10 relaxations and elastic bands of a clean wall in our DFT code, with starts or steps proposed by the learned potential PET-MAD (36 atoms): 317 s on 8 vCPUs (AMD EPYC).", "r²SCAN+rVV10 single points in our DFT code, with a search for lower electronic states (36 atoms): 57 s on 8 vCPUs (AMD EPYC).", "r²SCAN+rVV10 relaxations and elastic bands of the clean wall in the defect's cell, in our DFT code, with starts or steps proposed by the learned potential PET-MAD (216 atoms): 1,372 s on 32 vCPUs (AMD EPYC).", "r²SCAN+rVV10 relaxations of the defect with the wall at one place, in our DFT code, with starts or steps proposed by the learned potential PET-MAD, 6 runs (216 atoms): 131 to 190 s each on 16 vCPUs (AMD EPYC).", "r²SCAN+rVV10 relaxations in our DFT code, where the defect's forms at the wall's places differed, from each other's: 4 s on 16 vCPUs (AMD EPYC).", "r²SCAN+rVV10 elastic bands of one step of the wall, in our DFT code, with starts or steps proposed by the learned potential PET-MAD, 3 runs (216 atoms): 942 to 987 s each on 16 vCPUs (AMD EPYC).", "r²SCAN+rVV10 single points in our DFT code, with a search for lower electronic states, 2 runs (216 atoms): 288 to 449 s each on 16 vCPUs (AMD EPYC).", "r²SCAN relaxation of the unit cell in our DFT code, with starts or steps proposed by the learned potential PET-MAD, and its Berry phases (4 atoms): 25 s on 8 vCPUs (AMD EPYC).", "r²SCAN single points in our DFT code, with a search for lower electronic states, 2 runs (216 atoms): 179 to 431 s each on 16 vCPUs (AMD EPYC).", "PBEsol relaxation of the unit cell in our DFT code, with starts or steps proposed by the learned potential PET-MAD, and its Berry phases (4 atoms): 22 s on 8 vCPUs (AMD EPYC).", "PBEsol single points in our DFT code, with a search for lower electronic states, 2 runs (216 atoms): 154 to 304 s each on 16 vCPUs (AMD EPYC).", "LDA relaxation of the unit cell in our DFT code, with starts or steps proposed by the learned potential PET-MAD, and its Berry phases (4 atoms): 28 s on 8 vCPUs (AMD EPYC).", "LDA single points in our DFT code, with a search for lower electronic states, 2 runs (216 atoms): 149 to 296 s each on 16 vCPUs (AMD EPYC).", "HSE06 relaxation of the unit cell in our DFT code, with starts or steps proposed by the learned potential PET-MAD (4 atoms): 28 s on 8 vCPUs (AMD EPYC).", "HSE06 single points in our DFT code, with a search for lower electronic states, 2 runs (216 atoms): 109 to 224 s each on one H200."]}